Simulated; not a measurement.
{"material": "amorphous SiO₂/largely crystalline HfO₂ with an oxide layer of 50% Dy and 50% Zr, at 10.9×10¹⁴ cations/cm²", "family": "thinner and thicker dipole layers between amorphous silica and largely crystalline hafnia", "design": {"dopant": "Dy", "codopant": "Zr", "share": 50, "cations": 12}, "added_cations_1e14_per_cm2": {"Dy": 5.44, "Zr": 5.44}, "method": "Learned potentials made this structure. NEP89 quenched the two films, and PET-MAD relaxed them, and then, with every mass set to 25 u, melted the middle of the stack at 5000 K, held it at 3200 K for 4.5 ps, cooled it to 1400 K in 9 ps and then to 100 K, and relaxed it. r²SCAN in our DFT code at 500 eV (PAW, Γ point, dipole correction) then relaxed it for up to 12 steps, towards 0.12 eV/Å. Atoms tagged 0 stayed where the potentials put them, and those tagged 2 moved as one body. The undoped stacks' and crystalline oxides' values were calculated beforehand in our DFT code, with the same PAW files. A threshold shift is the vacuum step of a blank, which is the same stack with a layer of HfO₂, less this stack's. The learned potential is poor for open 4f shells, so it melted Y in place of Dy, and only the DFT relaxation tells the two apart. There Dy is trivalent, with its 4f electrons held in the core, so their levels are left out of the gap. The blank's layer has as many cations as this one. What HSE06 adds to the blank is taken from a blank with eight. No cell was tested for whether bonds still join the silica to the hafnia.", "check_against_measurements": "At this dose the method failed its check. With La, Al and Y, mean shifts from the blank were 0.37 V off, where predicting no shift gives 0.29, though the three came out in the measured order. From the stack with no layer, which wasn't the check's zero, they were 0.20 V off. The measured values were interpolated or scaled from other doses, and the other elements and quantities are unchecked at this one. Measured with Dy alone, in other stacks: about −0.25 V from a 1 nm cap, of which an unknown share reached the interface (Van Elshocht et al., Journal of Vacuum Science and Technology B 27, 209, 2009). No measured shift was compared for Zr.", "limits": "There is no silicon channel, gate metal or fixed charge, and the layer was put at the interface by hand. The potentials have no explicit long-range electrostatics. PET-MAD's energies favour large dipoles more than r²SCAN's do, so it probably exaggerates differences between layers. The slab's free faces can set its gap. The melt's height is fixed by an assumed volume for each oxide, which the added thickness mostly repeats.", "note": "This is one small glass. Its step scatters from glass to glass by 0.6 to 1.2 V, depending on the layer, so only the mean of many is a prediction. A state's shares are as our DFT code divides it among the atoms, and another division would give other shares.", "caution": "Some of these results are doubtful; see the notes after them.", "zero_of_the_shifts": "The blank only adds HfO₂ to HfO₂, which should shift nothing, yet its vacuum step lies 0.41 ± 0.05 V from that of the stack with no layer, for an unknown cause. So the zero of these shifts is unsure by about that much, and those from the blank were mostly more negative than the measured ones. This layer's mean shift is negative from the blank and positive from the stack with no layer, so the calculation doesn't show which way it moves a threshold.", "threshold_shift_of_all_cells_V": {"mean": -0.297, "standard_error": 0.068, "cells": 128, "mean_from_the_stack_with_no_layer": 0.113}, "r2SCAN": {"vacuum_step_hafnia_less_silica_eV": -2.139, "slab_gap_eV": 4.099, "highest_filled_state_shares": {"O": 0.96, "Si": 0.02, "Hf": 0.0, "Dy": 0.01, "Zr": 0.01}, "lowest_empty_state_shares": {"O": 0.41, "Si": 0.0, "Hf": 0.23, "Dy": 0.05, "Zr": 0.3}, "threshold_shift_V": 0.31, "largest_force_left_eV_per_angstrom": 0.072, "dopants": {"Dy": {"effective_coordination_number": 5.9, "oxygen_bond_angstrom": 2.281, "share_of_its_oxygens_on_Si": 0.19, "share_of_its_oxygens_on_Hf": 0.68}, "Zr": {"effective_coordination_number": 4.78, "oxygen_bond_angstrom": 2.046, "share_of_its_oxygens_on_Si": 0.42, "share_of_its_oxygens_on_Hf": 0.33}}, "Si_O_Si_bridges": 42, "oxygens_on_one_Si": 12, "O_O_bonds": 0}, "structure_from_the_learned_potentials": {"cell_angstrom": [10.5, 10.5, 31.0], "elements": "O Si O O O O Si O O O Si O O O Si O O Si O Si O Si O O O Si O Si Si O Si Si O O O O Si O O O O O Si O O O O O Si Si Si Si O O O O O O O O Si O O Si Si Si O O Si O Si O O Hf O Hf Hf Hf Hf O Hf O Hf Hf O O Hf O Hf O Hf O Hf O O Hf O O O Hf O Hf O O O O O O O O O O Hf O O O O O O O O O O O Hf Hf Hf O Hf O O Hf O O O O Hf O Hf O Hf O O O O O Dy O Zr O Zr Dy O O Dy Dy Zr O O O O O O O O O O Dy O O O Zr Zr Zr O O Dy", "tags": "010100001001101001000101011101000010001111011110110101011011111010010011112211221221121212112222111112212221122121222111122212211112121112222121111111111111111111111111111111111", "positions_angstrom": [[2.121, 7.28, 5.472], [6.855, 9.011, 10.091], [10.264, 1.556, 8.207], [3.385, 2.664, 12.524], [2.691, 8.242, 7.962], [8.355, 8.876, 7.027], [4.831, 10.38, 6.356], [0.05, 10.174, 6.247], [5.723, 3.061, 13.581], [6.27, 8.581, 8.595], [0.687, 0.964, 6.984], [2.491, 7.126, 12.402], [1.121, 2.431, 10.335], [10.127, 7.461, 5.844], [1.106, 6.734, 11.595], [0.096, 8.623, 8.259], [5.405, 4.219, 6.622], [5.75, 5.313, 10.378], [1.073, 3.748, 7.812], [0.381, 2.865, 8.967], [3.674, 9.359, 5.778], [8.427, 3.902, 10.446], [3.021, 3.514, 5.949], [7.984, 8.066, 10.865], [0.8, 4.905, 5.488], [6.828, 3.239, 14.765], [9.931, 4.89, 14.157], [4.608, 3.694, 12.583], [0.868, 6.426, 6.056], [5.165, 3.975, 11.089], [1.425, 3.586, 6.237], [3.498, 0.993, 8.579], [4.831, 1.484, 5.882], [4.603, 10.494, 7.948], [7.522, 10.476, 9.901], [6.742, 6.724, 6.865], [9.913, 8.779, 6.797], [4.023, 2.496, 8.181], [3.187, 0.751, 10.119], [4.07, 5.106, 13.204], [8.556, 9.007, 13.406], [9.045, 3.864, 11.949], [6.857, 8.356, 7.109], [5.066, 6.516, 11.281], [0.829, 5.171, 11.877], [9.65, 3.898, 9.402], [7.382, 5.159, 10.356], [1.055, 6.288, 7.675], [4.14, 6.633, 12.64], [8.548, 5.722, 14.424], [1.317, 7.613, 8.565], [8.731, 7.853, 12.314], [0.813, 2.128, 5.834], [10.37, 7.638, 12.124], [2.126, 0.716, 7.726], [3.595, 10.297, 12.48], [5.682, 1.194, 11.344], [6.137, 9.443, 6.113], [7.588, 2.558, 10.199], [1.421, 7.144, 10.085], [5.176, 10.374, 12.146], [8.096, 0.935, 12.32], [4.468, 7.751, 13.719], [5.452, 5.758, 7.236], [7.279, 1.19, 10.964], [3.242, 7.932, 6.444], [4.287, 6.706, 6.629], [5.658, 9.139, 11.203], [4.372, 2.923, 6.638], [5.309, 5.519, 8.842], [10.39, 4.176, 12.765], [8.176, 6.509, 13.06], [2.124, 7.341, 19.349], [0.774, 5.841, 20.072], [2.575, 3.448, 23.506], [4.326, 4.862, 23.992], [2.63, 3.37, 21.388], [9.686, 3.173, 21.501], [4.325, 10.11, 24.006], [6.08, 5.974, 23.712], [6.08, 8.485, 21.295], [9.574, 3.445, 23.51], [0.825, 4.86, 23.992], [2.59, 8.444, 21.345], [0.809, 4.624, 21.852], [2.575, 0.722, 23.71], [9.534, 8.461, 21.344], [4.324, 8.736, 25.478], [2.454, 8.915, 17.779], [7.821, 3.487, 25.465], [7.922, 0.757, 20.12], [8.045, 2.215, 14.701], [9.576, 2.194, 25.094], [2.574, 8.696, 23.522], [4.322, 3.49, 25.463], [0.826, 10.108, 24.006], [8.302, 1.21, 18.038], [7.659, 4.475, 18.033], [0.954, 2.072, 21.672], [5.979, 3.359, 18.073], [2.393, 2.036, 19.541], [7.827, 4.86, 23.996], [0.825, 6.294, 25.523], [7.82, 9.863, 21.788], [4.326, 1.051, 25.523], [6.072, 3.45, 23.508], [6.073, 8.698, 23.523], [4.296, 2.146, 21.488], [6.406, 7.208, 19.429], [0.826, 1.05, 25.524], [0.828, 3.489, 25.463], [3.183, 9.679, 15.978], [2.576, 7.441, 25.102], [6.246, 2.093, 19.657], [7.831, 6.294, 25.526], [9.575, 0.717, 23.715], [6.077, 0.723, 23.712], [0.995, 0.041, 18.062], [5.918, 4.654, 19.85], [4.393, 9.791, 21.82], [0.862, 9.849, 21.797], [9.577, 5.972, 23.708], [9.573, 8.694, 23.521], [4.325, 6.296, 25.522], [7.746, 5.791, 20.104], [7.824, 10.108, 24.008], [6.076, 2.198, 25.093], [9.529, 4.54, 20.025], [5.975, 3.351, 21.446], [7.709, 4.655, 21.829], [4.306, 7.37, 21.144], [2.576, 2.199, 25.092], [6.279, 9.884, 19.677], [2.574, 5.975, 23.707], [2.828, 2.012, 15.598], [5.832, 0.01, 13.652], [0.898, 0.626, 20.174], [7.826, 1.049, 25.528], [9.577, 7.441, 25.102], [0.826, 8.736, 25.478], [6.077, 7.443, 25.103], [2.632, 9.814, 19.797], [7.821, 8.734, 25.479], [4.312, 4.583, 21.928], [8.847, 6.592, 15.74], [7.822, 7.312, 21.545], [4.187, 6.164, 19.286], [4.278, 8.018, 17.89], [2.18, 1.399, 11.733], [0.912, 8.106, 16.779], [7.87, 0.194, 14.192], [2.666, 8.966, 13.953], [4.138, 4.174, 17.811], [1.41, 0.343, 13.478], [4.791, 0.783, 15.594], [6.368, 8.765, 17.697], [2.746, 2.674, 17.564], [0.712, 2.605, 16.863], [9.585, 9.93, 19.874], [2.462, 4.726, 19.879], [6.684, 10.187, 16.049], [0.78, 7.332, 21.522], [9.484, 7.062, 19.564], [7.878, 2.118, 21.584], [0.696, 2.85, 13.24], [9.804, 1.96, 19.814], [7.301, 4.772, 14.806], [4.393, 0.69, 19.969], [4.344, 1.398, 17.775], [8.61, 8.663, 17.549], [9.844, 0.379, 15.428], [9.594, 10.382, 17.349], [9.891, 7.016, 17.35], [0.919, 1.694, 14.892], [5.987, 2.813, 16.111], [0.305, 5.349, 17.985], [9.564, 3.414, 18.056]]}, "structure_after_r2SCAN": {"cell_angstrom": [10.5, 10.5, 31.0], "elements": "O Si O O O O Si O O O Si O O O Si O O Si O Si O Si O O O Si O Si Si O Si Si O O O O Si O O O O O Si O O O O O Si Si Si Si O O O O O O O O Si O O Si Si Si O O Si O Si O O Hf O Hf Hf Hf Hf O Hf O Hf Hf O O Hf O Hf O Hf O Hf O O Hf O O O Hf O Hf O O O O O O O O O O Hf O O O O O O O O O O O Hf Hf Hf O Hf O O Hf O O O O Hf O Hf O Hf O O O O O Dy O Zr O Zr Dy O O Dy Dy Zr O O O O O O O O O O Dy O O O Zr Zr Zr O O Dy", "tags": "010100001001101001000101011101000010001111011110110101011011111010010011112211221221121212112222111112212221122121222111122212211112121112222121111111111111111111111111111111111", "positions_angstrom": [[2.121, 7.28, 5.472], [6.927, 9.136, 9.993], [10.264, 1.556, 8.207], [3.366, 2.745, 12.433], [2.691, 8.242, 7.962], [8.355, 8.876, 7.027], [4.831, 10.38, 6.356], [0.05, 10.174, 6.247], [5.708, 3.056, 13.449], [6.27, 8.581, 8.595], [0.687, 0.964, 6.984], [2.555, 7.164, 12.399], [1.124, 2.448, 10.324], [10.127, 7.461, 5.844], [1.179, 6.823, 11.577], [0.096, 8.623, 8.259], [5.405, 4.219, 6.622], [5.783, 5.412, 10.364], [1.073, 3.748, 7.812], [0.381, 2.865, 8.967], [3.674, 9.359, 5.778], [8.419, 4.011, 10.358], [3.021, 3.514, 5.949], [8.178, 8.319, 10.707], [0.8, 4.905, 5.488], [6.93, 3.451, 14.463], [9.909, 5.035, 14.045], [4.588, 3.765, 12.498], [0.868, 6.426, 6.056], [5.191, 4.068, 11.042], [1.425, 3.586, 6.237], [3.498, 0.993, 8.579], [4.831, 1.484, 5.882], [4.603, 10.494, 7.948], [7.463, 10.63, 9.667], [6.742, 6.724, 6.865], [9.913, 8.779, 6.797], [4.023, 2.496, 8.181], [3.195, 0.703, 10.107], [4.119, 5.164, 13.194], [8.706, 9.216, 13.278], [9.016, 3.942, 11.87], [6.857, 8.356, 7.109], [5.114, 6.602, 11.287], [0.805, 5.279, 11.812], [9.674, 3.939, 9.365], [7.418, 5.305, 10.314], [1.055, 6.288, 7.675], [4.193, 6.7, 12.646], [8.549, 5.932, 14.173], [1.317, 7.613, 8.565], [8.882, 8.089, 12.161], [0.813, 2.128, 5.834], [10.521, 7.842, 12.067], [2.126, 0.716, 7.726], [3.674, 10.348, 12.46], [5.652, 1.274, 11.178], [6.137, 9.443, 6.113], [7.507, 2.73, 10.035], [1.515, 7.173, 10.07], [5.232, 10.458, 12.039], [8.126, 1.069, 12.05], [4.502, 7.815, 13.733], [5.452, 5.758, 7.236], [7.231, 1.328, 10.742], [3.242, 7.932, 6.444], [4.287, 6.706, 6.629], [5.784, 9.214, 11.158], [4.372, 2.923, 6.638], [5.309, 5.519, 8.842], [10.363, 4.274, 12.673], [8.281, 6.722, 12.802], [2.191, 7.603, 18.938], [0.848, 6.128, 19.638], [2.646, 3.772, 23.068], [4.396, 5.186, 23.554], [2.699, 3.65, 20.953], [9.789, 3.466, 21.076], [4.396, 10.433, 23.567], [6.15, 6.298, 23.273], [6.149, 8.778, 20.861], [9.644, 3.768, 23.072], [0.896, 5.183, 23.554], [2.661, 8.738, 20.934], [0.91, 4.936, 21.411], [2.645, 1.046, 23.271], [9.604, 8.752, 20.903], [4.394, 9.059, 25.039], [2.525, 9.161, 17.408], [7.892, 3.81, 25.026], [7.956, 1.086, 19.766], [8.19, 2.5, 14.357], [9.646, 2.517, 24.655], [2.645, 9.02, 23.084], [4.392, 3.814, 25.024], [0.897, 10.431, 23.567], [8.283, 1.641, 17.708], [7.719, 4.831, 17.701], [1.039, 2.36, 21.267], [6.047, 3.644, 17.741], [2.481, 2.276, 19.149], [7.898, 5.184, 23.557], [0.895, 6.618, 25.084], [7.866, 10.176, 21.375], [4.396, 1.375, 25.084], [6.143, 3.773, 23.07], [6.143, 9.021, 23.084], [4.357, 2.448, 21.09], [6.463, 7.492, 19.037], [0.896, 1.373, 25.085], [0.898, 3.812, 25.024], [3.351, 10.062, 15.766], [2.646, 7.764, 24.663], [6.312, 2.39, 19.365], [7.901, 6.617, 25.087], [9.646, 1.04, 23.276], [6.148, 1.046, 23.273], [0.98, 0.207, 17.652], [5.973, 4.963, 19.469], [4.468, 10.1, 21.393], [0.926, 10.154, 21.356], [9.647, 6.296, 23.269], [9.644, 9.017, 23.082], [4.396, 6.619, 25.083], [7.82, 6.071, 19.651], [7.894, 10.431, 23.569], [6.146, 2.521, 24.654], [9.617, 4.832, 19.605], [6.035, 3.671, 21.043], [7.778, 4.978, 21.391], [4.367, 7.677, 20.735], [2.647, 2.522, 24.653], [6.348, 10.165, 19.238], [2.644, 6.298, 23.268], [2.95, 2.367, 15.373], [5.955, 0.157, 13.494], [0.971, 0.915, 19.742], [7.896, 1.372, 25.089], [9.647, 7.764, 24.663], [0.896, 9.059, 25.039], [6.148, 7.767, 24.664], [2.709, 10.091, 19.376], [7.891, 9.058, 25.04], [4.348, 4.906, 21.476], [8.796, 6.825, 15.484], [7.907, 7.628, 21.105], [4.271, 6.447, 18.871], [4.349, 8.269, 17.529], [2.203, 1.41, 11.667], [1.202, 8.243, 16.179], [7.989, 0.442, 13.953], [2.682, 9.048, 13.934], [4.302, 4.601, 17.379], [1.481, 0.438, 13.411], [4.895, 1.164, 15.27], [6.443, 8.974, 17.282], [2.852, 3.145, 17.263], [0.817, 2.889, 16.617], [9.602, 10.242, 19.451], [2.494, 4.919, 19.34], [6.839, 10.559, 15.84], [0.852, 7.631, 21.102], [9.598, 7.36, 19.135], [7.991, 2.436, 21.221], [0.694, 2.972, 13.144], [9.898, 2.251, 19.406], [7.238, 5.022, 14.406], [4.463, 0.99, 19.557], [4.503, 1.917, 17.474], [8.717, 8.915, 17.161], [9.878, 0.66, 15.197], [9.514, 10.712, 17.087], [10.058, 7.337, 16.896], [1.035, 1.872, 14.763], [6.19, 3.061, 15.85], [0.374, 5.652, 17.554], [9.599, 3.725, 17.663]]}, "notes_on_the_results": {"known_limit": "Where our DFT code holds a lanthanide's 4f shell in the core, it uses pslibrary's PAW files with an added f projector. That projector was set by agreement with VASP, so a repeat in VASP isn't wholly independent. "}, "run_times": ["melt and quench of 2 cells with the learned potential PET-MAD, 64 runs (177 atoms): 2,281 to 5,021 s each on 4 vCPUs (AMD EPYC, Intel Xeon).", "r²SCAN relaxation in our DFT code, 128 runs (177 atoms): 111 to 1,542 s each on 16 vCPUs (AMD EPYC, Intel Xeon).", "HSE06 single point in our DFT code, 4 runs (177 atoms): 526 to 774 s each on 16 vCPUs (AMD EPYC)."]}